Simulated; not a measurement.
{"formula": "LaScCu2", "space_group": "P4/mmm", "property": "vacancy", "of": {"defect": "Sc vacancy", "charge": 0}, "method": {"name": "r²SCAN supercell, relaxed in a fixed cell", "program": "dft", "known_error": "In 25 pure metals the vacancy's energy was 0.3 eV from the measured one on average and up to 1.1 eV off; no alloy or metallic compound was checked, and of magnetic compounds only two oxides, whose O vacancies were 0.3 and 0.9 eV too high."}, "values": {"formation_energy_with_its_atom_put_in_its_element_eV": null, "element_as": null, "change_of_net_moment_muB": null}, "structure": {"cell": {"a": 3.37, "c": 7.096}, "sites": [["La", "1a", 0, 0, 0], ["Sc", "1b", 0, 0, 0.5], ["Cu", "2h", 0.5, 0.5, 0.3044]], "relaxed_in": "r²SCAN", "starting_structure": "a calculated one from the Alexandria database"}, "ground_state": {"method": "r²SCAN", "program": "dft", "energy_above_hull_meV_per_atom": 42, "magnetic_order": "none"}, "notes_on_the_results": {"notes": ["Its energy isn't settled. Of the 21 atoms over 5.5 Å away, it moves 2 by more than the 0.5 Å that is allowed. The largest such move is Sc's 0.56 Å, so the supercell may be too small for it, or the crystal unstable. In a supercell of 48 atoms that repeats every 10.4 Å, the calculation gave 1.78 eV for the vacancy, against hcp Sc (space group P6_3/mmc, ferromagnetic in r²SCAN, unlike the real metal; the moments lower that metal by about 40 meV per Sc atom). A lone vacancy's energy in this crystal may be very different, so nothing here counts as a value. A learned potential (PET-OMat) gave DFT its first guess."]}, "run_times": {"this_property": ["The learned potential PET-OMat, relaxations of a supercell with a vacancy (47 atoms, 1 defect position): 59 s on 16 vCPUs (AMD EPYC).", "r²SCAN relaxation in a fixed cell, 4 runs (3×3×3 k-mesh): from 95 s (47 atoms, 6 steps) to 3.9 min (47 atoms, 13 steps) on 16 vCPUs (Intel Xeon), summing to 10 min.", "r²SCAN single point, 9 runs: from 27 s (4 atoms, 2,160 k-points) to 5.2 min (47 atoms, 3×3×3 k-mesh, spin-polarised) on 16 vCPUs (Intel Xeon), summing to 28 min.", "r²SCAN single point (4 atoms, 324 k-points): 15 s on 4 vCPUs (Intel Xeon).", "Together these used 11 vCPU-hours.", "Its runs, timed or not, include those on the perfect crystal, but not any shared ones behind its element's energy."]}}